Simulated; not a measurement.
{"formula": "YCoRuSi2", "space_group": "I-4m2", "property": "orbital make-up of the electronic states", "method": {"name": "r²SCAN, with Löwdin's projections of the states", "program": "our DFT code", "known_error": "In our tests on 61 crystals, our DFT code and VASP agreed within 0.05 eV on a centre and 1 point on a share nine times in ten, but another choice of orbitals often changes a share by 10 to 60% of itself, and typically moves a centre by 0.1 eV, or by 0.3 for an early metal's d and 0.7 for a metal's p."}, "notes": ["Our DFT code projects the states on free atoms' orbitals, made orthogonal by Löwdin's method, and our own script averages over energy, so counts and shares are approximate.", "A shell's centre is the mean energy of the middle 80% of its filled states, over all its element's atoms, and its marks are the means around their 10% and 90% points. Its count includes its share of the bonds, so a formally empty shell has one too.", "Energies are from the Fermi level, and states are counted down to −12 eV, or −17 for Y 4d and Si 3p. A shell may have gaps between its marks, so its centre is a mean and needn't be a level. Weight in a distant band can pull a mark far out, and the centre too.", "Densities of states are of both spins, and are converged to about 5%, except beside narrow peaks and in dips. Those at the Fermi level are averaged over about 0.1 eV, so beside a steep edge they take in its tail.", "The rest of the states lies in shells that aren't named, such as most elements' outer s, or in no orbital, as between the atoms. Most metals' empty p shells aren't projected on, so their neighbours' counts and shares take in part of that weight.", "The d shell of Y is wide enough to take in part of the neighbours' states, so its weight in the filled states and at the Fermi level can be too high.", "The remaining notes are on the crystal's structure and ground state.", "r²SCAN puts the magnetic metals Cr, Fe and Co too low in energy beside many of their compounds, so one that has been made can seem unstable, most of all where that element is among its competing phases."], "values": {"filled_shells": {"Y 4d": {"electrons_per_atom": 2.1, "centre_eV": -2.83, "lower_mark_eV": -7.9, "upper_mark_eV": -0.4}, "Co 3d": {"electrons_per_atom": 8.0, "centre_eV": -1.74, "lower_mark_eV": -3.5, "upper_mark_eV": -0.7}, "Ru 4d": {"electrons_per_atom": 7.6, "centre_eV": -2.85, "lower_mark_eV": -5.3, "upper_mark_eV": -0.9}, "Si 3p": {"electrons_per_atom": 2.9, "centre_eV": -3.64, "lower_mark_eV": -6.2, "upper_mark_eV": -1.4}}, "states_at_the_fermi_level_per_eV_per_atom": 0.37, "mean_states_per_eV_per_atom_in_ranges_from_the_fermi_level": {"−1.5 to 0 eV": 0.94, "−0.3 to 0 eV": 0.42, "0 to 0.3 eV": 0.34, "0 to 1.5 eV": 0.49}, "shares_at_the_fermi_level_percent": {"Y 4d": 27, "Co 3d": 25, "Ru 4d": 20, "Si 3p": 15, "the rest": 13}, "states_at_the_fermi_level_per_eV_per_atom_of_its_element": {"Y 4d": 0.49, "Co 3d": 0.46, "Ru 4d": 0.37, "Si 3p": 0.14}}, "structure": {"cell": {"a": 4.002, "c": 9.7}, "sites": [["Y", "2a", 0, 0, 0], ["Co", "2c", 0, 0.5, 0.25], ["Ru", "2d", 0, 0.5, 0.75], ["Si", "4e", 0, 0, 0.3702]], "relaxed_in": "r²SCAN", "starting_structure": "a calculated one, made by putting other elements into a structure from the Materials Project or the Crystallography Open Database and relaxing it with the learned potential PET-OMat"}, "ground_state": {"method": "r²SCAN", "program": "our DFT code", "energy_above_hull_meV_per_atom": 5, "magnetic_order": "none"}, "notes_on_the_results": {"notes": ["Within 1.5 eV of the Fermi level the density of states, per eV and atom and averaged over about 0.1 eV, is highest (1.63) at −1.35 eV. It stays above half of that from −2.28 to −0.58 eV, which reaches beyond those 1.5 eV. Within 1.5 eV of the Fermi level it is lowest (0.32) at +0.35 eV."]}, "run_times": {"this_property": ["Our DFT code, r²SCAN single point with density of states (5 atoms, 10×10×10 k-mesh, 18×18×18 k-mesh for the density of states): 52 s on 4 vCPUs (AMD EPYC)."]}}